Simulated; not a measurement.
{"material": "amorphous Si₇₂Ba₂₃B₅ oxide", "family": "silicate glasses and oxynitrides", "design": {"base": "Si", "second": "Ba", "second_percent": 23, "third": "B", "third_percent": 5, "fourth": null, "fourth_percent": 0, "nitrogen": 0}, "nominal_atomic_percent": {"B": 1.82, "Ba": 8.38, "O": 63.57, "Si": 26.23}, "method": "One cell of this glass, which learned potentials quenched from the melt and DFT then relaxed. One cell's values scatter about the glass's. Springs kept the hot anions from pairing. So fast a quench leaves more disorder than a real glass has, and the composition may really crystallise or unmix. VASP then calculated the cells in r²SCAN+rVV10 at one k-point, without spin. A cell counts as relaxed if no force is over 0.15 eV/Å. A learned potential proposes how the ions follow a strain or a field, and directions in which it slides are pinned. That can leave one cell's modulus a fifth too high. The moduli are Voigt's averages, an upper bound. Neighbours are counted within 1.32 times the cation's usual distance to its three nearest anions, and their means are over the cations. The mean bond length averages each kind of bond's median. The formation energy is from the elements' crystals and molecules, whose runs had their own cutoff and k-meshes, with no correction. The electrons' responses are plain r²SCAN's. The spectrum is of independent electrons on a finer mesh, with the empty bands raised by HSE06's shift. Tauc's line is fitted where α is 30,000 to 200,000 per cm, and no gap is given where it ends well below the cells' lowest transitions. The index is at 633 nm, from ε∞ in a finite field, with that spectrum's dispersion.", "check_against_measurements": {"summary": "Against measurements on dense films and bulk glasses of oxides and oxynitrides, this method's mean error, and its root-mean-square error in a change, were: density 1% low and 5% (45 cases); Young's modulus 18% low and 21% (29 cases); index 1% high and 3% (34 cases); dielectric constant κ 3% low and 37% (76 cases); Tauc gap 13% low and 23% (31 cases, and 1 with no value). Over amorphous materials of all sorts, they were 1% high and 2% for 50 bond lengths, and 1% high and 13% for 53 coordination numbers. No formation energy or thermal conductivity was compared.", "properties": {"density": {"bar": "met", "least_change_taken_as_resolved": "12%"}, "Young's modulus": {"bar": "missed, with an error in a change of 21% (23% among films), against a bar of 11% and 64% for predicting no change", "least_change_taken_as_resolved": "26%"}, "refractive index": {"bar": "missed, with an error in a change of 4.1% among films, against a bar of 3.5% and 19% for predicting no change", "least_change_taken_as_resolved": "7%"}, "dielectric constant κ": {"bar": "missed, with an error in a change of 37% (45% among films), against a bar of 15% and 90% for predicting no change", "least_change_taken_as_resolved": "45%"}, "Tauc gap": {"bar": "missed, with an error in a change of 23%, against a bar of 9% and 39% for predicting no change", "least_change_taken_as_resolved": "26%"}, "mean bond length": {"bar": "missed, with an error in a change of 2.7% among films, against a bar of 2% and 22% for predicting no change", "least_change_taken_as_resolved": "4%"}, "mean coordination number": {"bar": "missed, with an error in a change of 13% (15% among films), against a bar of 10% and 69% for predicting no change", "least_change_taken_as_resolved": "17%"}}}, "atoms_in_the_cell": {"B": 2, "Ba": 9, "O": 64, "Si": 26}, "density_g_per_cm3": 3.271, "youngs_modulus_gpa": 53.443, "mean_coordination": 4.865, "mean_bond_length_angstrom": 2.079, "formation_energy_ev_per_atom": -3.071, "static_dielectric_constant": 7.39, "refractive_index": 1.582, "tauc_gap_ev": 6.318, "bulk_modulus_gpa": 32.568, "shear_modulus_gpa": 21.786, "electronic_dielectric_constant": 2.466, "hse06_gap_between_levels_at_gamma_ev": 5.786, "failures": [], "structure_from_the_learned_potential": {"cubic_cell_side_angstrom": 11.52, "positions_angstrom": {"B": [[5.801, 7.59, 0.814], [9.523, 6.697, 5.479]], "Ba": [[10.143, 0.925, 0.883], [4.781, 3.374, 7.697], [5.293, 11.519, 10.589], [2.581, 10.345, 6.986], [2.715, 5.997, 1.459], [9.202, 1.147, 8.446], [10.469, 7.515, 8.612], [5.751, 7.942, 8.055], [2.257, 2.888, 3.132]], "O": [[9.453, 8.821, 11.262], [6.913, 10.934, 2.097], [5.932, 4.94, 5.464], [0.327, 1.43, 4.19], [8.25, 3.933, 6.218], [7.583, 4.154, 3.623], [1.094, 0.101, 8.596], [1.117, 9.062, 9.546], [10.448, 10.488, 9.617], [4.029, 5.119, 3.392], [8.628, 10.904, 3.983], [8.268, 9.078, 8.969], [5.255, 7.646, 2.066], [3.982, 2.096, 10.075], [4.084, 2.779, 5.064], [6.016, 1.151, 3.929], [8.798, 9.029, 2.211], [8.163, 6.313, 5.125], [7.709, 1.902, 2.099], [5.434, 10.418, 7.995], [4.868, 0.654, 6.271], [9.998, 3.746, 8.215], [0.237, 4.985, 9.778], [1.573, 5.897, 7.769], [3.477, 0.444, 4.061], [5.703, 5.49, 9.153], [10.809, 3.445, 5.706], [6.972, 8.227, 0.494], [2.29, 3.374, 0.5], [7.352, 11.354, 6.286], [5.117, 6.897, 11.384], [9.831, 2.732, 3.286], [0.329, 9.979, 1.949], [8.29, 11.264, 10.715], [10.895, 9.462, 4.373], [1.903, 9.891, 4.039], [4.519, 4.409, 11.343], [0.967, 11.05, 11.235], [10.005, 5.837, 6.66], [4.986, 7.22, 4.668], [0.268, 9.004, 6.915], [4.382, 9.572, 3.516], [10.421, 2.572, 10.462], [5.18, 1.236, 1.34], [10.418, 6.482, 4.378], [2.745, 4.224, 9.477], [1.362, 6.724, 5.337], [6.988, 5.159, 0.01], [3.794, 9.021, 9.813], [9.476, 8.037, 6.044], [9.359, 1.393, 5.485], [6.82, 8.923, 3.884], [2.17, 6.745, 10.192], [8.965, 6.595, 1.03], [6.543, 1.328, 8.27], [9.778, 10.597, 6.396], [9.356, 5.058, 10.425], [2.12, 8.697, 0.363], [0.941, 5.095, 3.204], [2.785, 10.833, 1.732], [0.823, 7.662, 3.013], [8.943, 3.998, 1.296], [3.194, 7.899, 7.034], [3.556, 5.488, 6.074]], "Si": [[1.727, 5.436, 9.297], [5.368, 8.303, 3.561], [4.662, 1.348, 4.812], [5.595, 5.435, 10.724], [6.347, 0.97, 2.331], [10.449, 4.003, 9.792], [8.555, 8.143, 0.891], [8.55, 5.201, 0.305], [3.343, 3.338, 10.827], [6.081, 0.152, 7.277], [0.57, 9.21, 3.379], [3.172, 10.588, 3.302], [10.568, 2.192, 4.662], [7.754, 9.937, 3.05], [10.568, 9.231, 5.95], [4.57, 5.594, 4.781], [1.57, 10.128, 0.901], [8.939, 9.924, 10.124], [2.43, 6.608, 6.539], [7.499, 4.867, 5.088], [2.442, 8.381, 10.262], [8.732, 11.426, 5.49], [0.558, 10.623, 9.654], [9.797, 4.255, 6.673], [8.448, 3.245, 2.643], [0.462, 6.354, 4.025]]}}, "structure_relaxed_by_dft": {"cubic_cell_side_angstrom": 11.52, "positions_angstrom": {"B": [[5.851, 7.572, 0.735], [9.531, 6.723, 5.472]], "Ba": [[10.047, 0.843, 0.855], [4.752, 3.365, 7.691], [5.224, 11.515, 10.601], [2.567, 10.315, 6.931], [2.698, 6.017, 1.43], [9.067, 1.196, 8.471], [10.455, 7.486, 8.633], [5.663, 7.926, 8.323], [2.266, 2.919, 3.185]], "O": [[9.496, 8.878, 11.26], [7.026, 10.967, 2.071], [5.921, 4.995, 5.405], [0.377, 1.416, 4.349], [8.201, 3.971, 6.263], [7.637, 4.124, 3.65], [1.112, 0.105, 8.554], [1.077, 9.078, 9.519], [10.393, 10.497, 9.516], [4.01, 5.064, 3.351], [8.594, 10.837, 4.077], [8.206, 8.999, 9.005], [5.216, 7.593, 1.948], [3.978, 2.106, 10.102], [4.153, 2.765, 5.06], [6.085, 1.126, 3.933], [8.874, 9.052, 2.222], [8.182, 6.322, 5.086], [7.703, 1.951, 2.046], [5.365, 10.398, 8.027], [4.854, 0.567, 6.214], [9.971, 3.761, 8.23], [0.277, 4.899, 9.778], [1.571, 5.837, 7.75], [3.528, 0.473, 3.964], [5.841, 5.32, 9.165], [10.75, 3.468, 5.703], [7.031, 8.236, 0.524], [2.309, 3.428, 0.526], [7.352, 11.338, 6.381], [5.25, 6.892, 11.232], [9.852, 2.612, 3.299], [0.268, 10.041, 1.966], [8.24, 11.255, 10.666], [10.932, 9.524, 4.423], [1.935, 9.938, 3.988], [4.587, 4.394, 11.404], [0.849, 11.05, 11.195], [9.998, 5.856, 6.663], [4.87, 7.241, 4.548], [0.271, 8.981, 6.951], [4.386, 9.597, 3.321], [10.366, 2.535, 10.461], [5.169, 1.187, 1.374], [10.444, 6.526, 4.383], [2.833, 4.29, 9.519], [1.391, 6.781, 5.334], [7.06, 5.13, 0.096], [3.757, 9.029, 9.925], [9.471, 8.061, 6.039], [9.333, 1.381, 5.527], [6.79, 8.869, 3.757], [2.109, 6.765, 10.177], [9.048, 6.625, 1.031], [6.431, 1.326, 8.279], [9.783, 10.599, 6.469], [9.408, 5.063, 10.458], [1.988, 8.7, 0.369], [0.96, 5.137, 3.203], [2.713, 10.891, 1.65], [0.829, 7.715, 3.015], [9.059, 4.027, 1.36], [3.203, 7.853, 7.125], [3.543, 5.481, 6.034]], "Si": [[1.737, 5.422, 9.294], [5.322, 8.292, 3.433], [4.704, 1.325, 4.778], [5.699, 5.351, 10.739], [6.385, 0.973, 2.323], [10.453, 3.973, 9.802], [8.623, 8.17, 0.896], [8.632, 5.207, 0.355], [3.378, 3.363, 10.865], [6.021, 0.12, 7.293], [0.568, 9.263, 3.386], [3.177, 10.633, 3.199], [10.571, 2.157, 4.721], [7.784, 9.921, 3.047], [10.575, 9.245, 5.987], [4.542, 5.599, 4.727], [1.475, 10.159, 0.873], [8.913, 9.916, 10.087], [2.433, 6.593, 6.549], [7.495, 4.887, 5.084], [2.367, 8.398, 10.279], [8.72, 11.404, 5.562], [0.506, 10.638, 9.59], [9.763, 4.277, 6.693], [8.506, 3.229, 2.659], [0.483, 6.402, 4.023]]}}, "run_times": ["melt and quench on the learned potential PET-MAD-S 1.6 (with VASP's single points, to correct its pressure), 6 runs (99 to 101 atoms): 5,243 to 6,402 s each on 4 vCPUs (AMD EPYC).", "r²SCAN+rVV10 relaxation in VASP, 6 runs (99 to 101 atoms): 357 to 4,277 s each on 16 vCPUs (AMD EPYC).", "r²SCAN response to a field in VASP, 4 runs (99 to 101 atoms): 990 to 1,886 s each on 16 vCPUs (AMD EPYC, Intel Xeon).", "r²SCAN response to a field in VASP (again, by damped steps, as the Born charges had missed their sum rule), 2 runs (99 atoms): 1,629 to 2,878 s each on 16 vCPUs (AMD EPYC).", "r²SCAN+rVV10 force constants in VASP, 4 runs (99 to 101 atoms): 584 to 973 s each on 16 vCPUs (AMD EPYC).", "r²SCAN+rVV10 elastic constants in VASP, 6 runs (99 to 101 atoms): 903 to 1,471 s each on 16 vCPUs (AMD EPYC, Intel Xeon).", "HSE06 levels in VASP, 4 runs (99 to 101 atoms): 200 to 238 s each on 16 vCPUs (AMD EPYC, Intel Xeon).", "r²SCAN optical spectrum in VASP, 4 runs (99 to 101 atoms): 502 to 862 s each on 16 vCPUs (AMD EPYC)."]}